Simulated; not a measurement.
{"formula": "CeTaO4", "space_group": "P2_1/c", "property": "electric field gradients and quadrupole couplings", "method": {"name": "r²SCAN+U (U = 1 eV on Ce)", "program": "dft", "known_error": "In our tests on 74 crystals, none a known magnet or with a U, 83 quadrupole couplings lay typically 10% from the measured ones, but small ones can be far off, and in four salts with nearly degenerate d orbitals Fe's Mössbauer splittings were mostly 1.6 to 3 times too large."}, "notes": ["The gradients are for atoms at rest. Vzz is the tensor's principal value of largest size. A coupling is the size of eQVzz/h, for the isotope's tabulated quadrupole moment Q (Stone, IAEA, INDC(NDS)-0833, 2021). A site's number counts its element's sites in the structure's order.", "Spin–orbit coupling is left out, which can move the gradients at and beside Ce and Ta. In our tests it moved some heavy elements' by next to nothing, and Bi's in Bi₂Se₃ by over half.", "The gradients are those of the magnetic state, whose order, uneven filling of the orbitals or slight distortion can give a site a gradient or an asymmetry that the structure's symmetry forbids. Where it makes a site's atoms differ, the largest is given. An NQR line leaves out the hyperfine field of that order, which would split it.", "The remaining notes are on the crystal's structure and ground state.", "In our tests on UO₂, CeO₂ and CeF₃, the gap in r²SCAN+U was about 1 to 3 eV too narrow (against the measured gaps in Chen and Kaltsoyannis, J. Phys. Chem. C 126, 11426, 2022; Lukens et al., Chemical Science, 2023; and Itoh et al., Journal of Luminescence, 2009).", "r²SCAN+U can choose the wrong magnetic order, or give one to a crystal that really has none."], "caution": "Some of these results are doubtful; see the notes after them.", "structure": {"cell": {"a": 7.667, "b": 5.524, "c": 7.77, "beta": 100.59}, "sites": [["Ce", "4e", 0.1531, 0.2272, 0.3974], ["Ta", "4e", 0.3344, 0.7326, 0.1915], ["O", "4e", 0.1175, 0.518, 0.1694], ["O", "4e", 0.1688, 0.5063, 0.6334], ["O", "4e", 0.3328, 0.658, 0.9456], ["O", "4e", 0.4446, 0.0851, 0.7937]], "relaxed_in": "r²SCAN+U (U = 1 eV on Ce)", "starting_structure": "a measured one from the Crystallography Open Database"}, "values": {"sites": {"Ce": {"Vzz_1e21_V_per_m2": null}, "Ta": {"Vzz_1e21_V_per_m2": 10.2, "asymmetry": 0.61, "isotope": "181Ta", "quadrupole_coupling_size_MHz": 782, "highest_NQR_line_MHz": 161}, "O1": {"Vzz_1e21_V_per_m2": -2.07, "asymmetry": 0.59, "Vzz_axis": "at 87° to its shortest bond (to Ta)", "isotope": "17O", "quadrupole_coupling_size_MHz": 1.28, "highest_NQR_line_MHz": 0.363}, "O2": {"Vzz_1e21_V_per_m2": 0.76, "asymmetry": 0.95, "Vzz_axis": "at 63° to its shortest bond (to Ta)", "isotope": "17O", "quadrupole_coupling_size_MHz": 0.472, "highest_NQR_line_MHz": 0.126}, "O3": {"Vzz_1e21_V_per_m2": 2.09, "asymmetry": 0.82, "Vzz_axis": "towards a neighbouring Ta", "isotope": "17O", "quadrupole_coupling_size_MHz": 1.29, "highest_NQR_line_MHz": 0.352}, "O4": {"Vzz_1e21_V_per_m2": 1.9, "asymmetry": 0.35, "Vzz_axis": "at 37° to its shortest bond (to Ta)", "isotope": "17O", "quadrupole_coupling_size_MHz": 1.18, "highest_NQR_line_MHz": 0.345}}}, "ground_state": {"method": "r²SCAN+U", "program": "dft", "energy_above_hull_meV_per_atom": 0, "magnetic_order": "ferromagnetic", "kind_of_order_is_decided_in_this_method": false}, "notes_on_the_results": {"notes": ["In 10²¹ V/m², Vzz comes out as +16.2 (asymmetry 0.27) at Ce. That isn't given as a value, since the f shell may be partly filled, and this calculation can't be relied on for which of its orbitals are filled.", "By Löwdin's projections, O1's p orbital along the axis of Vzz holds 1.66 electrons, and the two across it 1.64 each on average; O3's p orbital along the axis of Vzz holds 1.63 electrons, and the two across it 1.67 each on average; O4's p orbital along the axis of Vzz holds 1.63 electrons, and the two across it 1.68 each on average. These counts move charge from anions to cations, so they compare only between sites with like neighbours, and to about 0.03 electron. In our tests an imbalance of under 0.2 electron followed the gradient poorly.", "Where the asymmetry is near 1, Vzz's sign and axis say little.", "The remaining notes are on the crystal's structure and ground state.", "The magnetic order is undecided, since the lowest states are too close to rank with confidence.", "The electrons with a U may settle in several states, and this is the lowest that a search found in this cell."]}, "run_times": {"this_property": ["r²SCAN+U single point with electric field gradients (24 atoms, 120 k-points, spin-polarised): 93 s on 16 vCPUs (AMD EPYC).", "r²SCAN+U single point (24 atoms, 120 k-points, spin-polarised): 68 s on 16 vCPUs (AMD EPYC).", "Together these used 43 vCPU-minutes."]}}